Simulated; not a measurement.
{"formula": "C18H18Br2N2", "space_group": "P2_1/c", "property": "point defect", "of": {"defect": "O on N's site"}, "method": {"name": "HSE06 supercell at one k-point, with the atoms held where r²SCAN+rVV10 left them after a search in PBEsol, and corrected for its size", "program": "VASP 6.6.1, with our DFT code for the band gap and the permittivities, and pydefect 0.10.1 for the correction"}, "notes": ["Charges from +1 to −1 were calculated, in a supercell of 160 atoms whose images lie 12.4 Å apart. There, at one mean-value k-point, away from Γ, VASP relaxed eleven defect structures with PBEsol, and then, with r²SCAN+rVV10, the best at each charge that the defect held. A relaxation stops, often at its first step in the second functional, once it is predicted to gain under 4 meV more in the first or 8 meV in the second, and that gain is counted. One that runs out of steps may have up to 50 meV left. The size correction (after Kumagai and Oba) uses a static permittivity taken as 2.7 to 4.0 by axis. In our DFT code's perturbation theory with r²SCAN a polar vibration is too near zero in frequency to fix the permittivity, and that vibration is taken as real and very soft.", "Only the nearest neighbours are listed, so longer bonds may be left out.", "The remaining notes are on the crystal's structure and ground state.", "In a crystal of molecules, the gap in r²SCAN+rVV10 was typically 35 to 45% narrower than by G₀W₀ in our tests."], "caution": "Some of these results are doubtful; see the notes after them.", "structure": {"cell": {"a": 11.136, "b": 9.302, "c": 8.221, "beta": 98.41}, "sites": [["C", "4e", 0.0049, 0.1863, 0.4483], ["C", "4e", 0.0099, 0.0305, 0.2155], ["C", "4e", 0.0559, 0.6169, 0.1899], ["C", "4e", 0.1301, 0.1745, 0.4892], ["C", "4e", 0.1346, 0.0169, 0.2541], ["C", "4e", 0.1866, 0.638, 0.2363], ["C", "4e", 0.193, 0.0906, 0.3905], ["C", "4e", 0.3699, 0.6312, 0.4157], ["C", "4e", 0.433, 0.0105, 0.9675], ["H", "4e", 0.039, 0.0264, 0.8885], ["H", "4e", 0.0463, 0.7514, 0.9766], ["H", "4e", 0.1853, 0.5474, 0.6776], ["H", "4e", 0.1775, 0.2293, 0.596], ["H", "4e", 0.2353, 0.6827, 0.1406], ["H", "4e", 0.3879, 0.7073, 0.5184], ["H", "4e", 0.3868, 0.0607, 0.0617], ["H", "4e", 0.4076, 0.6782, 0.311], ["H", "4e", 0.4224, 0.0838, 0.862], ["N", "4e", 0.2401, 0.6097, 0.3803], ["Br", "4e", 0.3646, 0.0757, 0.4434]], "relaxed_in": "r²SCAN+rVV10", "starting_structure": "a measured one from the Crystallography Open Database"}, "values": {"host_band_gap_eV": 4.16, "stable_charges": [1, 0], "transition_levels": [{"charges": "+1/0", "above_valence_band_eV": 1.59, "below_conduction_band_eV": 2.56}]}, "ground_state": {"method": "r²SCAN+rVV10", "program": "our DFT code", "energy_above_hull_meV_per_atom": 255, "magnetic_order": "none"}, "notes_on_the_results": {"notes": ["VASP then ran HSE06 on three of the defect's structures and on the perfect cell, with the atoms held. Those are the states that were stable in r²SCAN or might become so, and the hybrid hasn't tested any other charge. The valence-band top is the perfect cell's highest level, moved by r²SCAN's step from its k-point to the true top, and the gap of 4.2 eV is HSE06's by our DFT code.", "As the Fermi level rises through the gap, the defect's charge goes from +1 to 0. (+1/0) lies 1.59 eV above the valence-band top and 2.56 eV below the conduction-band bottom. No negative state was found to be stable in the gap (though the crossing (0/−1) lies only 0.10 eV inside the conduction band).", "Counting from the valence-band top, the study from r²SCAN+rVV10's energies, in the same gap, has (+1/0) at 1.52 eV; (0/−1) at 4.09 eV.", "At a charge of +1, it has 2 C at 1.28 to 1.48 Å, where N had 2 C at 1.27 to 1.45 Å, and lies 0.3 Å off the site. At a charge of 0, with one unpaired electron and 32% of the atoms' spin on one C, it has 2 C at 1.36 to 1.44 Å, where N had 2 C at 1.27 to 1.45 Å, and lies 0.4 Å off the site.", "At a charge of 0, HSE06 leaves a force of 0.7 eV/Å, net of any in the perfect cell, on an atom, so that state might gain up to some tenths of an eV by relaxing.", "HSE06 often makes so wide a gap too narrow, by a few tenths of an eV or, in the widest, by over 2 eV, so levels may lie further from one edge or both than is given, and one just inside the true gap may be missed."], "on_the_method": {"known_error": "Twenty donors' levels were 0.13 eV from measured ones on average, but the eight deeper than 0.1 eV were 0.3 off and the worst 1.2."}}, "run_times": {"this_property": ["Our DFT code, r²SCAN single point, 2 runs (80 atoms): 9 s (12 k-points) and 15 s (54 k-points) on 16 vCPUs.", "Our DFT code, r²SCAN single point with band energies, 3 runs (80 atoms): from 21 s (12 k-points, bands at 20 k-points) to 30 s (12 k-points, bands at 51 k-points) on 16 vCPUs (Intel Xeon), summing to 74 s.", "Our DFT code, HSE06 single point with band energies (80 atoms, 8 k-points, bands at 1 k-point): 1.9 min on 32 vCPUs (Intel Xeon).", "Our DFT code, r²SCAN DFPT Γ-point phonons, permittivity and Born charges with their ground state (80 atoms, 12 k-points, further k-points of its own for the field's response): 5.4 min on 16 vCPUs (Intel Xeon).", "pydefect, finite-size charge corrections, 12 runs: 2 to 3 s each on 4 vCPUs (AMD EPYC), summing to 25 s.", "Its runs, timed or not, include those on the perfect crystal, and the semilocal search for the defect's structures."]}}